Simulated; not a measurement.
{"formula": "La2ScAlS6", "space_group": "P2_1/c", "property": "surface energy and band edges", "of": {"face": "(0 0 1)", "termination": "half a plane of La2S2, with 2 S at 1.91 Å, ScAl at 2.39 Å, 2 S at 2.88 Å and La2S2 at 4.75 Å beneath it as cut"}, "method": {"name": "r²SCAN on a slab, with HSE06 for the band edges that are marked so", "program": "dft", "known_error": "In our tests on ten faces, ionisation energies were on average 0.4 eV off in HSE06 and 0.8 in r²SCAN, and up to 1.1 and 1.7 too low (MgO), and seven faces' affinities 0.3 and 0.4 eV off on average, and up to 0.9 and 1.2; the surface energy is untested."}, "notes": ["The cut leaves half of one plane on each side, and a face that ends in a whole plane can have very different values.", "The cut breaks 17.4 La–S (2.88 to 3.29 Å) and 4.3 Al–S (2.39 Å) bonds per nm², for the two new faces together.", "The slab is bare and stoichiometric. A learned potential (PET-OMat) chose its cut and starting positions, from which r²SCAN relaxed it, with its middle held. A reconstruction may have been missed.", "The remaining notes are on the crystal's structure and ground state.", "The gap in r²SCAN is typically 20 to 30% too narrow, by our tests."], "structure": {"cell": {"a": 6.523, "b": 7.056, "c": 11.451, "beta": 124.4}, "sites": [["La", "4e", 0.282, 0.0912, 0.752], ["Sc", "2a", 0, 0, 0], ["Al", "2d", 0.5, 0, 0.5], ["S", "4e", 0.1547, 0.0204, 0.2585], ["S", "4e", 0.2449, 0.6839, 0.0508], ["S", "4e", 0.3709, 0.1977, 0.052]], "relaxed_in": "r²SCAN", "starting_structure": "a calculated one from the Alexandria database", "slab": {"atoms": 60, "thickness_A": 28.3, "surface_cell": {"a": 6.52, "b": 7.06, "gamma": 90.0}}}, "values": {"surface_energy_J_per_m2": 1.0, "ionisation_energy_eV": 5.08, "electron_affinity_eV": 2.87, "ionisation_energy_hse06_eV": 5.43, "electron_affinity_hse06_eV": 2.63, "gap_at_face_eV": 2.2, "tensile_surface_stress_averaged_over_directions_N_per_m": 0.5, "outer_atoms_move_out_from_slab_middle_A": {"La": -0.38, "S": 0.11}}, "ground_state": {"method": "r²SCAN", "program": "dft", "energy_above_hull_meV_per_atom": 28, "magnetic_order": "none"}, "run_times": {"this_property": ["The learned potential PET-OMat, first guess at the structure, which DFT may not use (20 atoms): 8 s on 4 vCPUs (AMD EPYC).", "The learned potential PET-OMat, screening and relaxations of candidate slabs, 4 runs (at most 128 atoms): from 62 s (1 face) to 6.8 min (15 faces) on 16 vCPUs, summing to 11 min.", "r²SCAN relaxation in a fixed cell, 6 runs (cell with vacuum): from 17 s (40 atoms, 6 k-points, 6 steps) to 93 s (60 atoms, 6 k-points, 7 steps) on 16 vCPUs, summing to 5.0 min.", "r²SCAN single point, 6 runs (cell with vacuum): from 10 s (40 atoms, 12 k-points) to 82 s (60 atoms, 12 k-points) on 16 vCPUs, summing to 2.8 min.", "r²SCAN single point, 6 runs: from 23 s (20 atoms, 36 k-points) to 48 s (40 atoms, 4 k-points, cell with vacuum) on 4 vCPUs (Intel Xeon), summing to 3.6 min.", "r²SCAN single point with band energies, 3 runs (60 atoms, cell with vacuum): from 43 s (12 k-points, bands at 16 k-points) to 4.0 min (12 k-points, bands at 17 k-points) on 16 vCPUs, summing to 7.4 min.", "r²SCAN single point with band energies, 2 runs (20 atoms, 24 k-points, bands at 1 k-point): 26 to 28 s each on 4 vCPUs (Intel Xeon).", "HSE06 single point with band energies (20 atoms, 24 k-points, bands at 1 k-point): 15 s on 16 vCPUs (AMD EPYC).", "HSE06 single point, 3 runs (40 atoms, 4 k-points, cell with vacuum): 28 to 84 s each on 16 vCPUs, summing to 2.9 min.", "Together these used 8.1 vCPU-hours.", "These runs were for 3 cuts of its faces together."]}}